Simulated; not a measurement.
{"material": "amorphous Si₂Tb₂O₇ on GaN", "family": "amorphous insulators on GaN and silicon carbide", "design": {"channel": "GaN", "host": "Si", "guest": "Tb", "share": 0.5, "nitrogen": 0}, "what": "one cell of amorphous Si₂Tb₂O₇", "formula": "Tb20O70Si20", "method": "Quenched from the melt with the learned potential PET-MAD, which also gave the vibrations, and relaxed with its cell in r²SCAN (our DFT code). The gap with vibrations is from one snapshot, so its difference from the gap at rest is noisy. A gap is at Γ. It passes over one filled level for every 20 anions, and up to as many empty ones that are spread over fewer than ten atoms. The optical permittivity is from r²SCAN in VASP.", "check_against_measurements": {"summary": "Barriers for holes were compared with 18 photoemission values from three groups, mostly of simple oxides on GaN. A change of insulator within one group's values was 0.63 eV off, against 1.03 eV for predicting no change, but among the metal oxides alone it was hardly better than predicting no change. Barriers for electrons failed the same check (1.6 eV off, no better than no change), and oxynitrides, the interface's own dipole and the other properties are unchecked.", "properties": {"barrier for holes": {"bar": "missed, with an error in a change of 0.63 eV, where 0.5 was allowed and predicting no change gives 1.03", "least_change_taken_as_resolved": "0.65 eV"}}, "failed": {"barrier for electrons": "an error in a change of 1.63 eV, against a bar of 0.50 and 1.60 for predicting no change"}}, "known_limit": "Against 12 measured cases on GaN and SiC, ten of this method's conduction edges were within about 0.8 eV, as often high as low. MgO's was about 3 eV too low, and that of an oxide of Al and Ti 1.5 eV too high. So a change in the barrier for electrons between insulators was no better than predicting none. Where our DFT code holds a lanthanide's 4f shell in the core, it uses pslibrary's PAW files with an added f projector. That projector was set by agreement with VASP, so a repeat in VASP isn't wholly independent.", "caveats": ["The learned potential treated Tb as Y. DFT has Tb with its 4f shell in the core, so the edges leave out any 4f levels.", "By our own rule, a cell is partly crystallised if its cations' strongest Bragg peak is over half a perfect crystal's. Glassy ones have 0.15 to 0.4 of it, and some lie between.", "The hybrid's gaps of these glasses can miss those of real films by about 2 eV either way. Silica's is 9.9 eV against a measured 8.9 (Afanas'ev and Stesmans, 2000), and MgO's barriers on GaN are 2.3 eV for holes and 0.1 for electrons, against a measured 1.2 and 2.8 (Supardan and colleagues, 2019)."], "quench_ps": 13.8, "partly_crystallised": false, "density_g_cm3": 5.335, "optical_permittivity_zz": 3.017, "gap_ev": {"r2scan": 4.593, "hse06": 5.627, "dielectric_dependent_pbe0": 7.128, "dielectric_dependent_pbe0_with_vibrations": 6.891}, "cations": {"Si": {"anions_around": 4.0, "median_bond_angstrom": 1.625}, "Tb": {"anions_around": 6.75, "median_bond_angstrom": 2.335}}, "largest_force_left_ev_angstrom": 0.016, "structure_from_learned_potential": {"lattice_angstrom": [[11.593, 0.0, 0.0], [0.0, 11.593, 0.0], [0.0, 0.0, 11.593]], "sites_fractional": [["O", 0.8138, 0.2042, 0.3143], ["Si", 0.9941, 0.8661, 0.7071], ["O", 0.6835, 0.209, 0.7783], ["O", 0.8952, 0.3735, 0.8316], ["Si", 0.4852, 0.7572, 0.7458], ["O", 0.7973, 0.5497, 0.7472], ["Si", 0.4851, 0.7886, 0.0825], ["O", 0.0576, 0.8627, 0.8324], ["O", 0.342, 0.5309, 0.0408], ["Tb", 0.4234, 0.5263, 0.6355], ["O", 0.5429, 0.6904, 0.3715], ["Tb", 0.1251, 0.5722, 0.3034], ["O", 0.1536, 0.2315, 0.9121], ["Tb", 0.0673, 0.8979, 0.43], ["O", 0.5594, 0.6547, 0.798], ["O", 0.1446, 0.2731, 0.4554], ["O", 0.9517, 0.314, 0.0413], ["Tb", 0.6649, 0.3617, 0.1238], ["Si", 0.0912, 0.1713, 0.5431], ["O", 0.0713, 0.0849, 0.0698], ["O", 0.6112, 0.3028, 0.3011], ["Si", 0.6931, 0.2265, 0.3853], ["Si", 0.6963, 0.911, 0.007], ["O", 0.5302, 0.8259, 0.2066], ["Tb", 0.9783, 0.6191, 0.5585], ["O", 0.732, 0.7086, 0.2419], ["O", 0.256, 0.0029, 0.7874], ["O", 0.0828, 0.4802, 0.4718], ["Si", 0.248, 0.5454, 0.937], ["Tb", 0.1782, 0.3582, 0.7787], ["O", 0.8733, 0.4623, 0.5169], ["O", 0.5684, 0.8433, 0.6647], ["Tb", 0.8256, 0.1335, 0.6602], ["O", 0.7104, 0.0135, 0.9077], ["O", 0.6181, 0.5977, 0.5618], ["Tb", 0.3195, 0.1204, 0.6419], ["O", 0.4726, 0.994, 0.5187], ["Tb", 0.7157, 0.4419, 0.6134], ["O", 0.6908, 0.0105, 0.6103], ["Tb", 0.2324, 0.8121, 0.7652], ["O", 0.1394, 0.8721, 0.0667], ["Si", 0.8002, 0.6191, 0.3287], ["Tb", 0.4203, 0.3453, 0.3198], ["O", 0.7668, 0.4971, 0.074], ["O", 0.3074, 0.5039, 0.8174], ["O", 0.2162, 0.6878, 0.9317], ["O", 0.7385, 0.9601, 0.128], ["Tb", 0.0805, 0.066, 0.8614], ["Tb", 0.1364, 0.2727, 0.0905], ["O", 0.4223, 0.2017, 0.4584], ["O", 0.5485, 0.8889, 0.0039], ["O", 0.4245, 0.047, 0.2922], ["O", 0.6756, 0.8786, 0.3765], ["Si", 0.8859, 0.2712, 0.9277], ["O", 0.3772, 0.7105, 0.6653], ["O", 0.5477, 0.4076, 0.6901], ["O", 0.2667, 0.4472, 0.3644], ["O", 0.5467, 0.1655, 0.9536], ["O", 0.7542, 0.2406, 0.9851], ["O", 0.2983, 0.2229, 0.2086], ["O", 0.4886, 0.0568, 0.7271], ["O", 0.6973, 0.5224, 0.3584], ["O", 0.9135, 0.5604, 0.2737], ["Si", 0.9201, 0.5132, 0.8061], ["O", 0.1514, 0.6589, 0.1427], ["O", 0.9969, 0.945, 0.2444], ["Si", 0.322, 0.0832, 0.2014], ["Tb", 0.7115, 0.6193, 0.9192], ["Si", 0.5575, 0.9817, 0.634], ["O", 0.2062, 0.0084, 0.243], ["O", 0.48, 0.4794, 0.444], ["O", 0.9185, 0.5877, 0.9229], ["O", 0.7226, 0.2683, 0.5149], ["O", 0.9119, 0.1586, 0.8519], ["O", 0.3463, 0.7867, 0.0836], ["Si", 0.0983, 0.9775, 0.1538], ["Tb", 0.7587, 0.8314, 0.5467], ["Si", 0.6767, 0.1486, 0.904], ["Tb", 0.5018, 0.3125, 0.8316], ["O", 0.4126, 0.8368, 0.8357], ["O", 0.9552, 0.1936, 0.5263], ["O", 0.3456, 0.0487, 0.0705], ["O", 0.8942, 0.7747, 0.6701], ["O", 0.3454, 0.2513, 0.7675], ["O", 0.1024, 0.8286, 0.6203], ["O", 0.267, 0.4143, 0.5962], ["O", 0.8299, 0.6864, 0.4472], ["O", 0.1585, 0.0546, 0.5098], ["Si", 0.1984, 0.4031, 0.4776], ["Si", 0.4856, 0.0865, 0.411], ["Si", 0.583, 0.5708, 0.4296], ["Tb", 0.956, 0.5034, 0.0875], ["O", 0.6248, 0.1015, 0.3869], ["O", 0.0592, 0.3994, 0.2257], ["O", 0.1412, 0.4616, 0.9684], ["O", 0.0336, 0.5195, 0.7259], ["O", 0.5011, 0.4574, 0.1785], ["O", 0.955, 0.0001, 0.6957], ["Si", 0.2107, 0.7528, 0.0622], ["Si", 0.6223, 0.7795, 0.2976], ["O", 0.7462, 0.7914, 0.9633], ["O", 0.1332, 0.1998, 0.6736], ["Si", 0.4788, 0.5246, 0.0591], ["Tb", 0.9454, 0.348, 0.3957], ["Tb", 0.4178, 0.0159, 0.9069], ["Tb", 0.8118, 0.9989, 0.2941], ["O", 0.0814, 0.7116, 0.4157], ["O", 0.8893, 0.9369, 0.4582], ["O", 0.5533, 0.4469, 0.968], ["O", 0.5321, 0.6574, 0.0508]]}, "structure_after_r2scan": {"lattice_angstrom": [[11.401, -0.382, 0.328], [-0.382, 11.394, 0.139], [0.328, 0.139, 11.67]], "sites_fractional": [["O", 0.814, 0.2023, 0.2916], ["Si", 0.989, 0.8643, 0.7066], ["O", 0.7323, 0.2074, 0.7391], ["O", 0.9402, 0.3806, 0.8418], ["Si", 0.4799, 0.7466, 0.7535], ["O", 0.7946, 0.5263, 0.7698], ["Si", 0.4733, 0.7862, 0.1014], ["O", 0.0526, 0.8568, 0.8284], ["O", 0.3203, 0.5221, 0.0634], ["Tb", 0.4341, 0.5057, 0.6609], ["O", 0.5476, 0.6585, 0.3916], ["Tb", 0.1438, 0.5805, 0.2954], ["O", 0.2096, 0.2502, 0.9128], ["Tb", 0.0718, 0.9089, 0.4227], ["O", 0.5544, 0.6485, 0.8053], ["O", 0.2154, 0.2925, 0.4738], ["O", 0.9415, 0.3133, 0.057], ["Tb", 0.6476, 0.3525, 0.1088], ["Si", 0.1162, 0.1896, 0.5309], ["O", 0.0762, 0.0897, 0.07], ["O", 0.6029, 0.293, 0.2912], ["Si", 0.6907, 0.2199, 0.365], ["Si", 0.6889, 0.9227, 0.9993], ["O", 0.519, 0.8028, 0.2271], ["Tb", 0.9851, 0.6244, 0.5556], ["O", 0.7312, 0.6977, 0.2429], ["O", 0.264, 0.0046, 0.7866], ["O", 0.0799, 0.4746, 0.4587], ["Si", 0.243, 0.5447, 0.9501], ["Tb", 0.1558, 0.3717, 0.7699], ["O", 0.8711, 0.4636, 0.5395], ["O", 0.565, 0.8351, 0.6629], ["Tb", 0.8459, 0.111, 0.6043], ["O", 0.6854, 0.0259, 0.8958], ["O", 0.632, 0.5772, 0.5793], ["Tb", 0.3266, 0.1338, 0.6326], ["O", 0.4671, 0.9641, 0.5052], ["Tb", 0.7137, 0.3998, 0.6471], ["O", 0.6868, 0.0032, 0.5838], ["Tb", 0.2293, 0.8079, 0.7563], ["O", 0.1402, 0.8814, 0.0502], ["Si", 0.8053, 0.6181, 0.3299], ["Tb", 0.4072, 0.3364, 0.3393], ["O", 0.7582, 0.4981, 0.077], ["O", 0.312, 0.4948, 0.8399], ["O", 0.2229, 0.6886, 0.934], ["O", 0.7386, 0.973, 0.1146], ["Tb", 0.0894, 0.0597, 0.8664], ["Tb", 0.135, 0.283, 0.0928], ["O", 0.4326, 0.1793, 0.4597], ["O", 0.5383, 0.893, 0.0221], ["O", 0.4174, 0.0388, 0.2849], ["O", 0.6756, 0.8626, 0.3772], ["Si", 0.8953, 0.2739, 0.9357], ["O", 0.373, 0.6939, 0.6787], ["O", 0.5494, 0.3984, 0.7506], ["O", 0.2912, 0.4883, 0.3748], ["O", 0.5416, 0.1851, 0.9053], ["O", 0.7485, 0.255, 0.9563], ["O", 0.2966, 0.2219, 0.2105], ["O", 0.4884, 0.0548, 0.7063], ["O", 0.7096, 0.5071, 0.3704], ["O", 0.9181, 0.5563, 0.2778], ["Si", 0.9266, 0.5247, 0.8149], ["O", 0.1131, 0.6631, 0.1297], ["O", 0.9868, 0.932, 0.2373], ["Si", 0.3215, 0.0832, 0.196], ["Tb", 0.7057, 0.6189, 0.9227], ["Si", 0.5509, 0.9712, 0.6175], ["O", 0.1997, 0.9993, 0.238], ["O", 0.4957, 0.438, 0.4776], ["O", 0.9183, 0.6033, 0.9268], ["O", 0.7327, 0.2645, 0.488], ["O", 0.9383, 0.1594, 0.8794], ["O", 0.3305, 0.782, 0.1062], ["Si", 0.0941, 0.9753, 0.1475], ["Tb", 0.7489, 0.8152, 0.5508], ["Si", 0.678, 0.1666, 0.8653], ["Tb", 0.4185, 0.3225, 0.8731], ["O", 0.4106, 0.8304, 0.8403], ["O", 0.9884, 0.2123, 0.4872], ["O", 0.3549, 0.0585, 0.065], ["O", 0.8849, 0.7695, 0.6713], ["O", 0.3413, 0.3, 0.7085], ["O", 0.0989, 0.8344, 0.6138], ["O", 0.2424, 0.4763, 0.6093], ["O", 0.8407, 0.6938, 0.4391], ["O", 0.1732, 0.0676, 0.5012], ["Si", 0.2098, 0.4371, 0.4853], ["Si", 0.4829, 0.0648, 0.4015], ["Si", 0.5961, 0.5427, 0.4523], ["Tb", 0.9561, 0.5123, 0.0897], ["O", 0.625, 0.0859, 0.3699], ["O", 0.071, 0.4073, 0.225], ["O", 0.1233, 0.4652, 0.9733], ["O", 0.0409, 0.5541, 0.7286], ["O", 0.4879, 0.4581, 0.1976], ["O", 0.9544, 0.9995, 0.702], ["Si", 0.1987, 0.7563, 0.058], ["Si", 0.6178, 0.7574, 0.3071], ["O", 0.735, 0.8044, 0.9511], ["O", 0.121, 0.2034, 0.67], ["Si", 0.4619, 0.5226, 0.0805], ["Tb", 0.921, 0.3676, 0.3892], ["Tb", 0.4296, 0.0094, 0.8995], ["Tb", 0.8063, 0.996, 0.2845], ["O", 0.0946, 0.7208, 0.4072], ["O", 0.8886, 0.9578, 0.4668], ["O", 0.5313, 0.4466, 0.9862], ["O", 0.5165, 0.6587, 0.0592]]}, "run_times": ["r²SCAN and HSE06 on the channel's crystal in our DFT code (4 atoms): 11 s on 16 vCPUs (Intel Xeon).", "melt, quench and vibrations of the glass with PET-MAD, 6 runs (110 atoms): 1,655 to 3,302 s each on 4 vCPUs (AMD EPYC).", "r²SCAN relaxation of the glass in our DFT code, 6 runs (110 atoms): 213 to 869 s each on 16 vCPUs (AMD EPYC, Intel Xeon).", "levels of the glass in our DFT code, once with HSE06 and twice with dielectric-dependent PBE0, 6 runs (110 atoms): 219 to 631 s each on 16 vCPUs (AMD EPYC, Intel Xeon).", "melt and quench of the insulator on the channel with PET-MAD, 10 runs (287 atoms): 1,121 to 1,557 s each on 16 vCPUs (AMD EPYC, Intel Xeon).", "r²SCAN relaxation of the stack in our DFT code, 10 runs (377 atoms): 394 to 1,197 s each on 16 vCPUs (Intel Xeon)."]}